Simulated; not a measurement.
{"formula": "C5H5O2N3", "space_group": "P2_1/m", "property": "electric field gradients and quadrupole couplings", "method": {"name": "r²SCAN+rVV10", "program": "dft", "known_error": "In our tests on 74 crystals, 83 quadrupole couplings of various elements lay typically 10% from the measured ones, and within 25% four times in five, though small ones can be far off."}, "notes": ["The gradients are for atoms at rest. Vzz is the tensor's principal value of largest size. A coupling is the size of eQVzz/h, for the isotope's tabulated quadrupole moment Q (Stone, IAEA, INDC(NDS)-0833, 2021). A site's number counts its element's sites in the structure's order.", "Our tests had no ²H, and no ¹⁴N in a molecule. Where water or a CH₃, NH₃ or NH₄ group turns, a measured coupling is an average, and can be far smaller.", "The remaining notes are on the crystal's structure and ground state.", "In a crystal of molecules, the gap in r²SCAN+rVV10 was typically 35 to 45% narrower than by G₀W₀ in our tests."], "caution": "Some of these results are doubtful; see the notes after them.", "structure": {"cell": {"a": 3.627, "b": 9.463, "c": 8.091, "beta": 99.11}, "sites": [["C", "2e", 0.2022, 0.25, 0.0303], ["C", "4f", 0.2667, 0.1794, 0.4653], ["C", "4f", 0.3484, 0.129, 0.773], ["H", "2e", 0.4492, 0.25, 0.1263], ["H", "4f", 0.0404, 0.1548, 0.0431], ["H", "4f", 0.1827, 0.092, 0.3825], ["O", "4f", 0.2788, 0.0089, 0.8079], ["N", "2e", 0.3105, 0.25, 0.865], ["N", "4f", 0.4956, 0.173, 0.6303]], "relaxed_in": "r²SCAN+rVV10", "starting_structure": "a measured one from the Crystallography Open Database"}, "values": {"sites": {"C1": {"Vzz_1e21_V_per_m2": 4.14, "asymmetry": 0.06}, "C2": {"Vzz_1e21_V_per_m2": 3.11, "asymmetry": 0.99}, "C3": {"Vzz_1e21_V_per_m2": 2.47, "asymmetry": 0.74}, "H1": {"Vzz_1e21_V_per_m2": 2.75, "asymmetry": 0.1, "isotope": "2H", "quadrupole_coupling_size_MHz": 0.19, "highest_NQR_line_MHz": 0.147}, "H2": {"Vzz_1e21_V_per_m2": 2.67, "asymmetry": 0.08, "isotope": "2H", "quadrupole_coupling_size_MHz": 0.185, "highest_NQR_line_MHz": 0.142}, "H3": {"Vzz_1e21_V_per_m2": 2.86, "asymmetry": 0.1, "isotope": "2H", "quadrupole_coupling_size_MHz": 0.198, "highest_NQR_line_MHz": 0.153}, "O": {"Vzz_1e21_V_per_m2": -13.4, "asymmetry": 0.29, "isotope": "17O", "quadrupole_coupling_size_MHz": 8.31, "highest_NQR_line_MHz": 2.45}, "N1": {"Vzz_1e21_V_per_m2": -6.92, "asymmetry": 0.01, "Vzz_axis": "at 88° to its shortest bond (to C)", "isotope": "14N", "quadrupole_coupling_size_MHz": 3.42, "highest_NQR_line_MHz": 2.57}, "N2": {"Vzz_1e21_V_per_m2": -10.2, "asymmetry": 0.57, "Vzz_axis": "at 65° to its shortest bond (to C)", "isotope": "14N", "quadrupole_coupling_size_MHz": 5.03, "highest_NQR_line_MHz": 4.49}}}, "ground_state": {"method": "r²SCAN+rVV10", "program": "dft", "energy_above_hull_meV_per_atom": 375, "magnetic_order": "none"}, "notes_on_the_results": {"notes": ["By Löwdin's projections, N1's p orbital along the axis of Vzz holds 1.54 electrons, and the two across it 1.20 each on average; N2's p orbital along the axis of Vzz holds 1.59 electrons, and the two across it 1.09 each on average. These counts move charge from anions to cations, so they compare only between sites with like neighbours, and to about 0.03 electron. In our tests such counts followed large changes of a gradient, but not always those of about 10%.", "Where the asymmetry is near 1, Vzz's sign and axis say little.", "The remaining notes are on the crystal's structure and ground state.", "Its volume ends 6% smaller than in the measured structure from which it began. The calculation leaves out thermal and zero-point expansion.", "Another structure of this formula, a measured one (COD 2004980) in space group P2_1/c, made of separate C₅H₅O₂N₃ molecules whose atoms are bonded differently, lies 196 meV per atom below the crystal."]}, "run_times": {"this_property": ["r²SCAN+rVV10 single point with electric field gradients (30 atoms, 144 k-points): 10 s on 16 vCPUs (AMD EPYC).", "r²SCAN+rVV10 single point (30 atoms, 144 k-points): 11 s on 16 vCPUs (AMD EPYC).", "Together these used 5.6 vCPU-minutes."]}}